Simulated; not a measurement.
{"material": "amorphous SiO₂/largely crystalline HfO₂ with an oxide layer of 75% Al and 25% Pb", "family": "dipole layers between amorphous silica and largely crystalline hafnia", "design": {"dopant": "Pb", "codopant": "Al", "share": 75}, "added_cations_1e14_per_cm2": {"Al": 5.44, "Pb": 1.81}, "method": "Learned potentials made this structure. NEP89 quenched the two films, and PET-MAD relaxed them, and then, with every mass set to 25 u, melted the middle of the stack at 5000 K, held it at 3200 K for 4.5 ps, cooled it to 1400 K in 9 ps and then to 100 K, and relaxed it. r²SCAN at 500 eV (PAW, Γ point, dipole correction) then relaxed it for up to 12 steps, towards 0.12 eV/Å. Atoms tagged 0 stayed where the potentials put them, and those tagged 2 moved as one body. The undoped stacks' and crystalline oxides' values were calculated beforehand in the DFT code, with the same PAW files. A threshold shift is the vacuum step of a blank, which is the same stack with a layer of HfO₂, less this stack's.", "check_against_measurements": "This method missed its check: for six elements, differences between mean shifts were 0.32 V off, where 0.25 was allowed and predicting no change gives 0.44. That supports a large change's direction, and not its size. The other quantities are unchecked. Measured with Al alone, in other stacks: +40 mV for each 10¹⁴/cm² (Suarez-Segovia et al., IEEE Electron Device Letters), and +0.12 V for 0.56 nm of its oxide (Zheng et al., IEEE Transactions on Electron Devices, 2022). No measured shift was compared for Pb.", "limits": "There is no silicon channel, gate metal or fixed charge, and the layer was put at the interface by hand. The potentials have no explicit long-range electrostatics. PET-MAD's energies favour large dipoles more than r²SCAN's do, so it probably exaggerates differences between layers. The slab's free faces can set its gap. The melt's height is fixed by an assumed volume for each oxide, which the added thickness mostly repeats.", "note": "This is one small glass. Its step scatters from glass to glass by 0.6 to 1.2 V, depending on the layer, so only the mean of many is a prediction. A state's shares are as the DFT code divides it among the atoms, and another division would give other shares.", "zero_of_the_shifts": "The blank only adds HfO₂ to HfO₂, which should shift nothing, yet its vacuum step lies 0.26 ± 0.05 V from that of the stack with no layer, for an unknown cause. So the zero of these shifts is unsure by about that much, and those from the blank were mostly more negative than the measured ones. This layer's mean shift is negative from the blank and positive from the stack with no layer, so the calculation doesn't show which way it moves a threshold.", "threshold_shift_of_all_cells_V": {"mean": -0.208, "standard_error": 0.081, "cells": 128, "mean_from_the_stack_with_no_layer": 0.057}, "r2SCAN": {"vacuum_step_hafnia_less_silica_eV": -1.29, "slab_gap_eV": 3.889, "highest_filled_state_shares": {"O": 0.79, "Si": 0.02, "Hf": 0.01, "Pb": 0.16, "Al": 0.02}, "lowest_empty_state_shares": {"O": 0.42, "Si": 0.01, "Hf": 0.27, "Pb": 0.3, "Al": 0.0}, "threshold_shift_V": -0.565, "largest_force_left_eV_per_angstrom": 0.105, "dopants": {"Al": {"effective_coordination_number": 4.34, "oxygen_bond_angstrom": 1.813, "share_of_its_oxygens_on_Si": 0.61, "share_of_its_oxygens_on_Hf": 0.43}, "Pb": {"effective_coordination_number": 5.11, "oxygen_bond_angstrom": 2.488, "share_of_its_oxygens_on_Si": 0.5, "share_of_its_oxygens_on_Hf": 0.5}}, "Si_O_Si_bridges": 38, "oxygens_on_one_Si": 20, "O_O_bonds": 0}, "structure_from_the_learned_potentials": {"cell_angstrom": [10.5, 10.5, 29.0], "elements": "O O O O O O O O O O Si O O Si O Si O Si Si Si O O Si O Si Si O O O O O O O O O Si Si Si Si O O O O Si Si Si Si O O O O O O Si O Si Si Si O Si Si O O O Si O O O O O O O Hf O O Hf O O O Hf Hf O Hf O Hf Hf Hf Hf O Hf O O Hf O O O Hf Hf Hf O O O O O O O O O O O O Hf Hf O Hf Hf O O O Hf O O Hf O O O O O Hf O O O O O O Hf O O Hf O O O O Hf O O Pb Pb O Al O O Al O O Al O Al O Al O O Al", "tags": "0000001010011001100101110011100000010111111100110101001010111010101111111112112222111122112121221122222111122212112212111111212121221221221122221111111111111111111", "positions_angstrom": [[5.554, 1.892, 6.376], [6.562, 4.452, 5.868], [10.26, 9.547, 7.814], [0.335, 1.472, 8.933], [4.855, 10.169, 7.741], [3.696, 0.195, 5.4], [1.72, 4.992, 15.314], [0.95, 10.071, 5.487], [2.416, 8.455, 11.668], [6.982, 8.707, 7.842], [5.445, 3.518, 6.671], [7.343, 8.61, 12.421], [5.169, 9.886, 12.732], [2.313, 3.588, 6.304], [0.058, 5.784, 8.079], [4.746, 6.605, 9.954], [2.366, 5.916, 12.086], [0.138, 5.9, 6.465], [1.889, 1.726, 8.536], [5.761, 5.674, 15.135], [4.656, 7.613, 8.646], [0.531, 7.13, 10.237], [3.254, 7.246, 12.418], [7.732, 3.532, 9.729], [2.177, 0.62, 5.86], [10.296, 10.442, 9.142], [9.428, 2.486, 11.31], [1.898, 1.688, 12.162], [9.905, 3.454, 15.783], [8.821, 9.131, 5.783], [3.919, 3.954, 6.213], [5.776, 3.847, 8.261], [0.394, 7.495, 6.115], [2.238, 0.575, 7.469], [6.264, 9.827, 5.6], [6.386, 9.709, 11.687], [7.304, 8.705, 6.228], [3.192, 2.108, 11.313], [0.116, 5.683, 9.698], [7.544, 4.019, 12.249], [8.889, 0.21, 9.912], [6.124, 5.73, 10.057], [4.606, 7.176, 11.48], [2.582, 4.971, 10.806], [7.601, 5.665, 6.311], [6.919, 4.729, 9.065], [8.832, 0.883, 11.405], [8.846, 8.276, 15.052], [7.612, 5.646, 7.933], [3.46, 5.68, 9.654], [9.173, 5.46, 5.864], [0.102, 8.113, 12.713], [2.057, 3.175, 7.852], [10.387, 9.056, 6.271], [0.625, 9.656, 10.324], [5.102, 0.3, 6.257], [7.427, 10.492, 16.355], [5.566, 8.991, 8.607], [1.195, 4.538, 10.131], [0.826, 8.339, 11.274], [0.233, 4.532, 14.764], [7.103, 7.134, 5.774], [6.664, 7.053, 15.046], [1.957, 2.213, 5.438], [8.596, 3.865, 11.065], [1.336, 4.87, 5.954], [5.922, 9.402, 10.146], [9.82, 5.901, 14.757], [3.454, 3.732, 11.342], [9.321, 5.227, 10.57], [2.929, 1.633, 9.779], [7.252, 0.655, 11.745], [8.236, 3.652, 17.043], [6.9, 3.661, 18.714], [8.167, 6.623, 19.958], [1.251, 7.302, 22.067], [6.173, 2.156, 14.159], [5.332, 4.976, 13.745], [8.25, 5.936, 23.543], [10.001, 4.637, 23.172], [4.753, 2.053, 22.07], [4.753, 5.933, 23.539], [10.088, 6.147, 19.357], [8.222, 1.606, 20.016], [2.767, 5.956, 19.314], [0.088, 1.253, 16.325], [6.499, 9.886, 23.169], [6.503, 4.64, 23.17], [9.953, 7.612, 17.815], [6.414, 1.504, 19.242], [6.499, 8.413, 21.777], [7.303, 9.12, 17.279], [1.25, 2.051, 22.072], [6.479, 6.844, 17.861], [1.249, 8.742, 23.592], [8.249, 0.684, 23.547], [5.766, 3.349, 12.75], [10.098, 1.091, 19.459], [9.999, 9.887, 23.17], [3.002, 3.163, 21.786], [10.001, 3.163, 21.784], [8.248, 8.743, 23.589], [4.754, 3.493, 23.597], [2.767, 9.378, 18.776], [2.562, 6.914, 17.526], [4.339, 9.164, 16.638], [1.683, 10.289, 16.325], [4.747, 0.684, 23.542], [10.001, 8.413, 21.78], [3.001, 8.414, 21.78], [3.329, 7.362, 14.002], [8.25, 7.301, 22.065], [1.284, 8.6, 17.518], [8.863, 5.376, 17.686], [4.75, 7.302, 22.066], [3.002, 4.637, 23.172], [1.428, 1.68, 19.917], [1.251, 5.932, 23.54], [6.856, 1.284, 17.219], [6.316, 5.596, 19.434], [3.893, 0.743, 14.861], [1.131, 4.864, 19.14], [5.212, 8.52, 18.21], [1.183, 7.321, 19.906], [8.252, 3.494, 23.597], [4.767, 7.17, 19.833], [9.998, 5.884, 21.585], [6.744, 4.617, 15.988], [8.251, 2.05, 22.072], [9.68, 2.33, 17.944], [1.25, 3.491, 23.6], [2.993, 0.635, 21.586], [9.858, 0.556, 12.59], [3.001, 5.886, 21.586], [9.996, 0.635, 21.587], [3.209, 0.666, 19.462], [4.75, 8.741, 23.593], [6.498, 0.635, 21.586], [8.232, 7.217, 16.772], [4.683, 2.089, 19.988], [1.248, 0.683, 23.544], [6.502, 5.885, 21.582], [6.503, 3.164, 21.783], [2.999, 9.888, 23.17], [0.011, 10.25, 18.155], [4.368, 5.88, 15.958], [2.11, 10.205, 13.714], [4.289, 3.64, 16.907], [1.206, 7.795, 15.535], [10.349, 7.54, 14.365], [5.361, 10.247, 19.159], [4.404, 4.812, 18.878], [7.3, 8.488, 14.143], [0.221, 3.804, 13.319], [4.608, 1.778, 12.008], [2.66, 6.531, 15.534], [3.412, 1.433, 17.634], [0.318, 2.091, 12.924], [6.657, 10.053, 14.945], [5.396, 0.585, 13.992], [0.814, 1.5, 14.551], [8.904, 0.442, 15.897], [3.438, 0.153, 16.422]]}, "structure_after_r2SCAN": {"cell_angstrom": [10.5, 10.5, 29.0], "elements": "O O O O O O O O O O Si O O Si O Si O Si Si Si O O Si O Si Si O O O O O O O O O Si Si Si Si O O O O Si Si Si Si O O O O O O Si O Si Si Si O Si Si O O O Si O O O O O O O Hf O O Hf O O O Hf Hf O Hf O Hf Hf Hf Hf O Hf O O Hf O O O Hf Hf Hf O O O O O O O O O O O O Hf Hf O Hf Hf O O O Hf O O Hf O O O O O Hf O O O O O O Hf O O Hf O O O O Hf O O Pb Pb O Al O O Al O O Al O Al O Al O O Al", "tags": "0000001010011001100101110011100000010111111100110101001010111010101111111112112222111122112121221122222111122212112212111111212121221221221122221111111111111111111", "positions_angstrom": [[5.554, 1.892, 6.376], [6.562, 4.452, 5.868], [10.26, 9.547, 7.814], [0.335, 1.472, 8.933], [4.855, 10.169, 7.741], [3.696, 0.195, 5.4], [1.414, 5.164, 15.116], [0.95, 10.071, 5.487], [2.37, 8.449, 11.576], [6.982, 8.707, 7.842], [5.445, 3.518, 6.671], [7.443, 8.724, 12.273], [5.273, 9.793, 12.738], [2.313, 3.588, 6.304], [0.058, 5.784, 8.079], [4.747, 6.614, 9.948], [2.411, 5.893, 12.067], [0.138, 5.9, 6.465], [1.889, 1.726, 8.536], [5.469, 5.894, 14.883], [4.656, 7.613, 8.646], [0.563, 7.12, 10.169], [3.212, 7.29, 12.363], [7.712, 3.556, 9.774], [2.177, 0.62, 5.86], [10.296, 10.442, 9.142], [9.4, 2.514, 11.247], [1.767, 1.839, 12.012], [9.613, 3.667, 15.53], [8.821, 9.131, 5.783], [3.919, 3.954, 6.213], [5.776, 3.847, 8.261], [0.394, 7.495, 6.115], [2.238, 0.575, 7.469], [6.264, 9.827, 5.6], [6.428, 9.779, 11.594], [7.304, 8.705, 6.228], [3.152, 2.091, 11.276], [0.136, 5.662, 9.686], [7.508, 4.05, 12.273], [8.872, 0.203, 9.881], [6.117, 5.728, 10.066], [4.581, 7.231, 11.447], [2.62, 4.953, 10.79], [7.601, 5.665, 6.311], [6.919, 4.729, 9.065], [8.787, 0.921, 11.345], [8.493, 8.438, 14.88], [7.612, 5.646, 7.933], [3.483, 5.664, 9.637], [9.173, 5.46, 5.864], [-0.025, 8.187, 12.571], [2.057, 3.175, 7.852], [10.387, 9.056, 6.271], [0.641, 9.678, 10.29], [5.102, 0.3, 6.257], [7.232, 10.814, 16.136], [5.566, 8.991, 8.607], [1.223, 4.521, 10.134], [0.787, 8.336, 11.192], [-0.044, 4.72, 14.507], [7.103, 7.134, 5.774], [6.248, 7.336, 14.851], [1.957, 2.213, 5.438], [8.584, 3.924, 11.107], [1.336, 4.87, 5.954], [5.889, 9.476, 10.106], [9.511, 6.03, 14.41], [3.552, 3.711, 11.299], [9.332, 5.249, 10.555], [2.964, 1.614, 9.743], [7.189, 0.781, 11.649], [7.937, 3.902, 16.765], [6.482, 3.928, 18.42], [7.759, 6.948, 19.651], [0.835, 7.562, 21.767], [5.866, 2.393, 14.063], [5.159, 5.203, 13.451], [7.834, 6.196, 23.243], [9.585, 4.896, 22.872], [4.337, 2.312, 21.77], [4.337, 6.193, 23.239], [9.688, 6.398, 19.074], [7.835, 1.874, 19.725], [2.381, 6.137, 19.075], [-0.118, 1.543, 16.126], [6.083, 10.145, 22.869], [6.088, 4.9, 22.87], [9.618, 7.861, 17.573], [6.042, 1.808, 18.951], [6.083, 8.673, 21.477], [7.18, 9.499, 17.116], [0.834, 2.311, 21.771], [5.974, 7.212, 17.615], [0.834, 9.002, 23.292], [7.833, 0.943, 23.246], [5.631, 3.522, 12.577], [9.718, 1.325, 19.183], [9.583, 10.147, 22.87], [2.586, 3.422, 21.486], [9.585, 3.423, 21.484], [7.832, 9.002, 23.289], [4.338, 3.753, 23.296], [2.517, 9.567, 18.528], [2.368, 7.174, 17.286], [3.992, 9.424, 16.305], [1.339, 10.401, 16.018], [4.331, 0.943, 23.242], [9.585, 8.672, 21.48], [2.585, 8.674, 21.48], [3.167, 7.514, 13.933], [7.834, 7.561, 21.765], [0.942, 8.783, 17.263], [8.454, 5.642, 17.468], [4.334, 7.561, 21.765], [2.586, 4.896, 22.872], [1.023, 1.961, 19.644], [0.836, 6.192, 23.24], [6.642, 1.62, 16.972], [5.907, 5.9, 19.13], [3.563, 0.896, 14.517], [0.72, 5.109, 18.858], [4.528, 8.793, 18.012], [0.818, 7.57, 19.596], [7.836, 3.754, 23.296], [4.315, 7.372, 19.623], [9.582, 6.144, 21.284], [6.474, 4.861, 15.714], [7.835, 2.31, 21.772], [9.374, 2.595, 17.706], [0.834, 3.75, 23.299], [2.577, 0.895, 21.285], [9.81, 0.614, 12.535], [2.585, 6.146, 21.286], [9.58, 0.894, 21.286], [2.811, 0.96, 19.141], [4.334, 9.001, 23.293], [6.082, 0.895, 21.286], [7.799, 7.61, 16.64], [4.252, 2.353, 19.666], [0.832, 0.942, 23.244], [6.086, 6.145, 21.282], [6.088, 3.424, 21.482], [2.583, 10.148, 22.87], [-0.215, 10.5, 17.926], [4.06, 5.897, 15.713], [1.689, 10.271, 13.529], [4.159, 3.797, 16.687], [0.866, 7.904, 15.347], [9.987, 7.676, 14.185], [4.939, 10.564, 18.794], [4.023, 5.052, 18.61], [6.903, 8.762, 13.95], [-0.003, 3.982, 13.061], [4.517, 1.662, 12.028], [2.367, 6.676, 15.37], [2.819, 1.656, 17.284], [0.194, 2.265, 12.754], [6.415, 10.353, 14.796], [5.104, 0.801, 13.702], [0.691, 1.782, 14.396], [8.707, 0.749, 15.637], [3.069, 0.383, 16.077]]}, "run_times": ["melt and quench of 2 cells with the learned potential PET-MAD, 64 runs (163 atoms): 2,264 to 5,360 s each on 4 vCPUs (AMD EPYC, Intel Xeon).", "r²SCAN relaxation, 128 runs (163 atoms): 98 to 851 s each on 16 vCPUs (AMD EPYC, Intel Xeon).", "HSE06 single point, 4 runs (163 atoms): 408 to 839 s each on 16 vCPUs (AMD EPYC, Intel Xeon)."]}